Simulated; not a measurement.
{"material": "P4/mbm Ta₃B₂(110) on P6/mmm NbAu₂(11-20)", "family": "joints between two conductors", "design": {"substrate": "NbAu2", "film": "Ta3B2", "fit": 1}, "method": "One abrupt interface between two stoichiometric slabs in vacuum, at 0 K, with the film strained to the substrate. Each crystal was relaxed beforehand in r²SCAN+rVV10 in VASP. The learned potential PET-MAD ranked its faces and endings, and with D3 chose the arrangement, and but for a ferromagnet set the film's thinning and inner displacements and each slab's far face, which DFT holds as they are. r²SCAN+rVV10 in our DFT code (PAW, 480 eV, dipole correction) relaxed up to 6 Å on each side of the interface, and the same atoms of each slab alone, for up to three pairs of endings. The values are those of the pair with the highest work of separation less what its two cuts cost in the potential.", "check_against_measurements": {"summary": "The works were compared with published values for 30 pairs. The 6 pairs of solid elements, whose values rest on estimated surface energies, were 0.27 J/m² off (root mean square), but the 24 of a metal on a carbide, nitride or boride, mostly measured as liquid drops and then raised by 28% (the median by which the solid metals' calculated surface energies exceed their liquids' measured surface tensions), were 1.3 J/m² too high on average, and their differences hardly beat predicting none (1.15 against 1.26 J/m²). The work functions of 41 faces, nearly all of elements, were 0.31 eV off, and 0.11 eV too low on average. Works between other compounds, and the distance, are unchecked. About a fifth of the library was added after this comparison: most of its magnets, ordered alloys and semimetals, every crystal of over 24 atoms, and those with Pr, Nd or a noble gas.", "properties": {"work of separation": {"bar": "missed, with an error in a change of 1.18 J/m², against a bar of 0.45 and 1.44 for predicting no change", "least_change_taken_as_resolved": "1.45 J/m²"}, "contact potential": {"bar": "missed, with an error in a change of 0.41 eV, against a bar of 0.30 and 0.82 for predicting no change", "least_change_taken_as_resolved": "0.45 eV"}}}, "known_limit": "Where a line on other endings gives only their values, their warnings weren't printed. Such an ending may have a field, charge in its bands, next to no gap or rearranged atoms, as about half of those in a test of junctions did.", "warnings": ["Nothing tests whether the two crystals would react, or whether this interface could be grown. Other faces, endings or oxygen contents can give very different values."], "substrate": {"formula": "NbAu2", "space_group": "P6/mmm", "lattice_lengths_A": [4.65, 4.65, 2.733], "face": "(11-20)", "cells_in_the_ending": 1, "outer_planes_before_relaxing": "NbAu₂, NbAu₂ at 2.3 Å", "bare_work_function_eV": 5.18}, "film": {"formula": "Ta3B2", "space_group": "P4/mbm", "lattice_lengths_A": [6.169, 6.169, 3.28], "face": "(110)", "cells_in_the_ending": 1, "outer_planes_before_relaxing": "Ta, Ta₂ at 0.6 Å, Ta at 1.3 Å, B at 1.9 Å", "bare_work_function_eV": 4.89}, "fit": "3 cells of Ta₃B₂(110) on 4 of NbAu₂(11-20), with [001] along [1-102], in 88.1 Å² and 150 atoms; the film is strained by +4.5% and −1.8% in the plane and −0.5% along its normal", "values": {"work_of_separation_J_per_m2": 5.0, "shortest_distance_across_A": 2.73, "contact_potential_eV": -0.29}, "standard_errors": {}, "definitions": {"work_of_separation_J_per_m2": "The energy to part the interface into two relaxed slabs, with the film still strained.", "shortest_distance_across_A": "The shortest distance between an atom of the substrate and one of the film.", "contact_potential_eV": "The film's work function less the substrate's, on the bare faces that join."}, "search": ["the learned potential PET-MAD, with D3's dispersion, relaxed 30 placings of 3 pairs of endings, and has a work of separation of 5.18 J/m² for this one", "NbAu₂ ends, before relaxing and in one cell of its face, in NbAu₂, NbAu₂ at 2.3 Å", "Ta₃B₂ ends, before relaxing and in one cell of its face, in Ta, Ta₂ at 0.6 Å, Ta at 1.3 Å, B at 1.9 Å"], "other_endings": ["in the same DFT with Ta₃B₂ ending in B, Ta₂B₂ at 0.9 Å, B at 1.9 Å, Ta at 2.5 Å, which ranks 0.37 J/m² behind: contact potential −0.16 eV and work of separation 4.62 J/m²", "in the same DFT with Ta₃B₂ ending in Ta, Ta at 0.6 Å, B at 1.2 Å, Ta₂B₂ at 2.2 Å, which ranks 1.49 J/m² behind: contact potential −1.30 eV and work of separation 3.69 J/m²"], "bonding": "shortest distance across 2.73 Å (Ta–Au, the film's atom first); contacts within 1.17 times their covalent radii and 0.7 Å of both atoms' shortest: Ta–Au 29.5 per nm² at 2.73–3.25 Å, Ta–Nb 15.9 per nm² at 2.83–3.44 Å", "structure": {"cell_A": [[5.467, 8.055, 0.0], [-5.467, 8.055, 0.0], [0.0, 0.0, 38.4]], "symbols": "Nb Au Au Nb Au Au Nb Au Au Nb Au Au Nb Au Au Nb Au Au Nb Au Au Nb Au Au Nb Au Au Nb Au Au Nb Au Au Nb Au Au Nb Au Au Nb Au Au Nb Au Au Nb Au Au Nb Au Au Nb Au Au Nb Au Au Nb Au Au B Ta Ta B B B Ta Ta Ta Ta B Ta Ta B B B Ta Ta Ta Ta B Ta Ta B B B Ta Ta Ta Ta B Ta Ta B B B Ta Ta Ta Ta B Ta Ta B B B Ta Ta Ta Ta B Ta Ta B B B Ta Ta Ta Ta B Ta Ta B B B Ta Ta Ta Ta B Ta Ta B B B Ta Ta Ta Ta B Ta Ta B B B Ta Ta Ta Ta", "substrate_atoms": 60, "positions_from_the_learned_potential_A": [[2.74, 8.06, 7.87], [-1.37, 13.52, 7.54], [-1.36, 10.64, 7.54], [2.73, 4.03, 9.9], [-1.37, 9.41, 10.01], [4.1, 6.7, 10.01], [2.73, 8.05, 12.31], [-1.37, 13.42, 12.31], [-1.37, 10.74, 12.31], [2.73, 4.03, 14.52], [-1.36, 9.3, 14.58], [4.11, 6.78, 14.54], [-2.71, 8.13, 16.86], [-1.52, 13.37, 16.76], [-1.16, 10.68, 16.91], [0.0, 8.06, 7.87], [1.37, 5.47, 7.54], [1.37, 2.59, 7.54], [-0.0, 4.03, 9.9], [-4.1, 9.41, 10.01], [1.36, 6.7, 10.01], [-0.0, 8.05, 12.31], [1.37, 5.37, 12.31], [1.37, 2.68, 12.31], [0.01, 4.01, 14.58], [-4.11, 9.33, 14.54], [1.36, 6.81, 14.58], [5.47, 8.06, 16.71], [1.16, 5.42, 16.91], [1.52, 2.73, 16.76], [0.0, 0.0, 7.87], [1.37, 13.52, 7.54], [1.37, 10.64, 7.54], [-0.0, 12.08, 9.9], [1.37, 9.41, 10.01], [-4.1, 6.7, 10.01], [-0.0, 16.11, 12.31], [1.37, 13.42, 12.31], [1.37, 10.74, 12.31], [-0.01, 12.1, 14.58], [1.32, 9.55, 14.81], [-4.05, 6.64, 14.64], [-0.0, 8.05, 17.09], [1.2, 13.33, 17.0], [1.58, 10.57, 17.47], [-2.73, 8.06, 7.87], [-1.37, 5.47, 7.54], [-1.36, 2.59, 7.54], [2.73, 12.08, 9.9], [4.1, 9.41, 10.01], [-1.37, 6.7, 10.01], [-2.73, 8.05, 12.31], [-1.37, 5.37, 12.31], [-1.37, 2.68, 12.31], [2.73, 12.08, 14.73], [4.05, 9.47, 14.64], [-1.33, 6.55, 14.81], [2.7, 7.99, 16.86], [-1.58, 5.53, 17.47], [-1.2, 2.77, 17.0], [-3.64, 10.74, 30.86], [-3.3, 8.5, 30.23], [-0.36, 2.24, 30.24], [-0.82, 8.63, 30.04], [0.81, 7.48, 30.04], [1.82, 2.68, 29.14], [-0.92, 6.71, 28.73], [0.01, 4.01, 28.04], [-1.84, 9.41, 28.04], [0.91, 1.34, 27.38], [-0.01, 8.05, 26.8], [0.38, 5.77, 25.86], [-2.21, 7.65, 25.86], [1.03, 3.25, 25.86], [-2.86, 10.17, 25.86], [-0.0, 8.05, 24.92], [0.91, 1.34, 24.32], [-1.82, 9.39, 23.7], [-0.01, 4.03, 23.69], [-0.92, 6.71, 23.06], [1.81, 2.69, 22.49], [-3.25, 8.43, 21.56], [-0.41, 2.3, 21.53], [-0.8, 8.63, 21.52], [0.79, 7.47, 21.51], [1.82, 2.69, 20.65], [-0.91, 6.74, 20.01], [0.02, 4.02, 19.24], [-1.84, 9.41, 19.31], [-4.56, 9.35, 19.0], [-0.0, 16.11, 30.86], [0.35, 13.87, 30.23], [3.29, 7.61, 30.24], [-2.64, 5.94, 30.04], [-1.02, 4.79, 30.04], [5.46, 8.05, 29.14], [2.73, 12.08, 28.73], [3.66, 9.38, 28.04], [-3.67, 6.73, 28.04], [4.55, 6.71, 27.38], [-1.83, 5.37, 26.8], [-1.45, 3.08, 25.86], [1.44, 13.02, 25.86], [4.67, 8.62, 25.86], [-4.68, 7.48, 25.86], [-1.83, 5.37, 24.92], [4.55, 6.71, 24.32], [-3.65, 6.7, 23.7], [3.64, 9.41, 23.7], [2.73, 12.08, 23.05], [5.46, 8.05, 22.5], [0.4, 13.8, 21.53], [3.24, 7.67, 21.56], [-2.62, 5.94, 21.49], [-1.03, 4.78, 21.48], [5.46, 8.05, 20.69], [2.73, 12.08, 19.98], [3.65, 9.35, 19.29], [-3.66, 6.76, 19.29], [4.55, 6.75, 19.0], [-1.82, 13.42, 30.86], [-1.48, 11.18, 30.23], [1.47, 4.92, 30.24], [1.0, 11.31, 30.04], [2.63, 10.16, 30.04], [3.64, 5.37, 29.14], [0.9, 9.39, 28.73], [1.83, 6.69, 28.04], [-0.02, 12.1, 28.04], [2.73, 4.03, 27.38], [1.82, 10.74, 26.8], [2.2, 8.45, 25.86], [-0.38, 10.34, 25.86], [2.85, 5.94, 25.86], [-1.04, 12.85, 25.86], [1.82, 10.74, 24.92], [2.73, 4.03, 24.32], [0.0, 12.08, 23.69], [1.81, 6.71, 23.7], [0.91, 9.4, 23.06], [-1.82, 13.42, 22.49], [-1.43, 11.13, 21.53], [1.42, 4.98, 21.53], [1.02, 11.32, 21.48], [2.61, 10.16, 21.49], [3.64, 5.36, 20.65], [0.9, 9.36, 20.01], [1.82, 6.7, 19.32], [-0.03, 12.09, 19.24], [2.73, 4.03, 18.93]], "relaxed_positions_A": [[2.74, 8.06, 7.87], [-1.37, 13.52, 7.54], [-1.36, 10.64, 7.54], [2.73, 4.03, 9.9], [-1.37, 9.41, 10.01], [4.1, 6.7, 10.01], [2.73, 8.05, 12.31], [-1.37, 13.42, 12.31], [-1.37, 10.74, 12.31], [2.73, 4.03, 14.55], [-1.36, 9.31, 14.6], [4.09, 6.77, 14.54], [-2.71, 8.07, 16.9], [-1.52, 13.4, 16.79], [-1.17, 10.7, 16.93], [0.0, 8.06, 7.87], [1.37, 5.47, 7.54], [1.37, 2.59, 7.54], [-0.0, 4.03, 9.9], [-4.1, 9.41, 10.01], [1.36, 6.7, 10.01], [0.0, 8.05, 12.31], [1.37, 5.37, 12.31], [1.37, 2.68, 12.31], [0.02, 4.0, 14.6], [-4.1, 9.34, 14.54], [1.35, 6.79, 14.6], [5.47, 8.05, 16.7], [1.17, 5.41, 16.93], [1.52, 2.7, 16.79], [0.0, 0.0, 7.87], [1.37, 13.52, 7.54], [1.37, 10.64, 7.54], [-0.0, 12.08, 9.9], [1.37, 9.41, 10.01], [-4.1, 6.7, 10.01], [0.0, 16.11, 12.31], [1.37, 13.42, 12.31], [1.37, 10.74, 12.31], [-0.01, 12.1, 14.6], [1.33, 9.53, 14.79], [-4.06, 6.64, 14.63], [-0.0, 8.05, 17.14], [1.21, 13.39, 17.02], [1.56, 10.61, 17.45], [-2.73, 8.06, 7.87], [-1.37, 5.47, 7.54], [-1.36, 2.59, 7.54], [2.73, 12.08, 9.9], [4.1, 9.41, 10.01], [-1.37, 6.7, 10.01], [-2.73, 8.05, 12.31], [-1.37, 5.37, 12.31], [-1.37, 2.68, 12.31], [2.73, 12.08, 14.75], [4.06, 9.47, 14.63], [-1.33, 6.57, 14.79], [2.71, 8.03, 16.9], [-1.57, 5.5, 17.45], [-1.21, 2.72, 17.02], [-3.64, 10.74, 30.9], [-3.3, 8.5, 30.27], [-0.35, 2.24, 30.27], [-0.82, 8.63, 30.08], [0.81, 7.48, 30.08], [1.82, 2.68, 29.18], [-0.92, 6.71, 28.77], [0.01, 4.01, 28.08], [-1.84, 9.42, 28.08], [0.91, 1.34, 27.42], [-0.0, 8.05, 26.84], [0.38, 5.77, 25.9], [-2.21, 7.65, 25.9], [1.03, 3.25, 25.9], [-2.86, 10.17, 25.9], [-0.0, 8.05, 24.96], [0.91, 1.34, 24.36], [-1.82, 9.39, 23.74], [-0.01, 4.03, 23.73], [-0.91, 6.71, 23.08], [1.82, 2.69, 22.52], [-3.25, 8.44, 21.61], [-0.4, 2.3, 21.58], [-0.8, 8.65, 21.53], [0.8, 7.46, 21.53], [1.82, 2.7, 20.69], [-0.91, 6.75, 20.05], [0.02, 4.02, 19.27], [-1.85, 9.41, 19.34], [-4.58, 9.36, 19.05], [0.0, 16.11, 30.9], [0.35, 13.87, 30.27], [3.29, 7.61, 30.27], [-2.64, 5.94, 30.08], [-1.01, 4.79, 30.08], [5.46, 8.05, 29.18], [2.73, 12.08, 28.77], [3.66, 9.38, 28.08], [-3.66, 6.73, 28.08], [4.55, 6.71, 27.42], [-1.83, 5.37, 26.84], [-1.44, 3.08, 25.9], [1.44, 13.02, 25.9], [4.67, 8.62, 25.9], [-4.68, 7.49, 25.9], [-1.83, 5.37, 24.96], [4.55, 6.71, 24.36], [-3.64, 6.7, 23.73], [3.63, 9.41, 23.73], [2.73, 12.08, 23.07], [5.46, 8.05, 22.55], [0.4, 13.8, 21.58], [3.24, 7.66, 21.61], [-2.62, 5.95, 21.51], [-1.02, 4.77, 21.49], [5.46, 8.05, 20.75], [2.73, 12.08, 20.03], [3.65, 9.34, 19.33], [-3.65, 6.76, 19.33], [4.57, 6.75, 19.05], [-1.82, 13.42, 30.9], [-1.47, 11.18, 30.27], [1.47, 4.92, 30.27], [1.0, 11.31, 30.08], [2.63, 10.16, 30.08], [3.64, 5.37, 29.18], [0.91, 9.4, 28.77], [1.84, 6.7, 28.08], [-0.02, 12.1, 28.08], [2.73, 4.03, 27.42], [1.82, 10.74, 26.84], [2.2, 8.45, 25.9], [-0.38, 10.34, 25.9], [2.85, 5.94, 25.9], [-1.03, 12.86, 25.9], [1.82, 10.74, 24.96], [2.73, 4.03, 24.36], [0.0, 12.08, 23.73], [1.81, 6.71, 23.74], [0.91, 9.4, 23.08], [-1.82, 13.42, 22.52], [-1.43, 11.12, 21.57], [1.42, 4.99, 21.57], [1.01, 11.33, 21.49], [2.61, 10.16, 21.51], [3.65, 5.35, 20.69], [0.91, 9.36, 20.05], [1.84, 6.69, 19.34], [-0.03, 12.09, 19.27], [2.73, 4.03, 18.97]], "largest_force_eV_per_A": 0.021}, "run_times": ["structure search with the learned potential PET-MAD and D3 (150 atoms): 197 s on 16 vCPUs (AMD EPYC).", "r²SCAN+rVV10 relaxation of a slab in our DFT code, 7 runs (60 to 150 atoms): 55 to 315 s each on 16 vCPUs (AMD EPYC, Intel Xeon).", "r²SCAN+rVV10 single point of a slab in our DFT code, 7 runs (60 to 150 atoms): 32 to 509 s each on 16 vCPUs (AMD EPYC)."]}